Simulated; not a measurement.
{"formula": "Y5AgZn4", "space_group": "P4/mmm", "property": "Bader charges", "method": {"name": "r²SCAN, with Bader's analysis of the density", "program": "our DFT code", "known_error": "In our tests on over 100 crystals, our DFT code's and VASP's mean charges of an element differed by 0.01 e in the median, and by about 0.3 e at most, in perchlorates, where our DFT code's match a calculation with all the electrons."}, "notes": ["Sites are numbered by element in the order of the structure's list, and are given only where an element's atoms differ by 0.05 e or more.", "A Bader charge is not an oxidation state: in a salt it's usually smaller, and in an alloy it also counts how the atoms share the space.", "Our own script averages the atoms' charges, and gives any maximum of the density on a bond between two like atoms of a non-metal or metalloid to those atoms.", "Electrons between the atoms, as in an electride, count as an atom's unless the density has a maximum there."], "values": {"mean_charges_e": {"Y": 1.5, "Ag": -1.58, "Zn": -1.49}, "charges_of_unlike_sites_e": {"Y1": 1.49, "Y2": 1.48, "Y3": 1.54}, "mean_basin_volumes_Å3": {"Y": 17.5, "Ag": 30.3, "Zn": 27.7}}, "structure": {"cell": {"a": 3.572, "c": 17.92}, "sites": [["Y", "1a", 0, 0, 0], ["Y", "2g", 0, 0, 0.1986], ["Y", "2g", 0, 0, 0.3963], ["Ag", "1d", 0.5, 0.5, 0.5], ["Zn", "2h", 0.5, 0.5, 0.1002], ["Zn", "2h", 0.5, 0.5, 0.2967]], "relaxed_in": "r²SCAN", "starting_structure": "a calculated one from the Alexandria database"}, "ground_state": {"method": "r²SCAN", "program": "our DFT code", "energy_above_hull_meV_per_atom": 0, "magnetic_order": "none"}, "run_times": {"this_property": ["Our DFT code, r²SCAN single point with Bader charges (10 atoms, 392 k-points): 33 s on 4 vCPUs (AMD EPYC)."]}}